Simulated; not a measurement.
{"material": "amorphous Hf₇₀Si₃₀ oxide", "nominal_atomic_percent": {"Hf": 23.33, "O": 66.67, "Si": 10.0}, "how_its_cells_were_made": "The learned potential PET-MAD-S 1.6 cooled 6 melts of about 100 atoms (starting temperature 4000 to 4400 K) at 88 to 98 K/ps, with its pressure corrected to DFT's, to 45% of their starting temperature, and then to 300 K in a few ps. VASP, in r²SCAN+rVV10 without spin, then relaxed each glass's atoms and volume at 0 K. Springs kept the hot anions from pairing. So fast a quench leaves more disorder than a real glass has, and the composition may really crystallise or unmix.", "cells": 6, "density": {"method": "The volume that VASP's r²SCAN+rVV10 gave after the learned potential's quench.", "known_error": "It was 4% from the measured density (root mean square) in 45 oxide glasses and dense films.", "g_per_cm3": 7.18}, "thermal_conductivity": {"method": "Calculated by the harmonic theory of Allen and Feldman, in r²SCAN+rVV10 without spin, by our plane-wave PAW DFT code. That relaxed each cell's atoms again at its volume, to 0.003 eV/Å, and found its force constants by perturbation theory, at 500 eV and Γ. They were interpolated to 4×4×4 wavevectors, with the long-ranged forces of the Born charges. A mode's diffusivity sums its couplings to the others by the heat flux, and we gave that sum's delta function a Gaussian's standard deviation of 1.2 to 1.3 meV, which is four spacings of the lower half of the modes. The modes have Bose–Einstein statistics, and the structure is frozen at every temperature. Anharmonicity, the long free paths of sound waves, any electrons' heat and a film's interfaces are left out.", "known_error": "It usually reads low, and it failed its check on films. For about 55 bulk oxide glasses at room temperature, it gave a median 0.8 of the measured value, and 0.65 to 1.1 for eight in ten. About a quarter of those were measured as diffusivities, which we multiplied by our own heat capacities. For 19 oxide and nitride films the median was 0.8 too, but that range was 0.5 to 1.6, and it predicted the changes between one laboratory's films no better than assuming none. In–Zn and In–Ga–Zn oxides read 0.45 to 0.75, and no oxide of Hf or Zr could be checked. Other temperatures are nearly unchecked, and the cold values can be much lower still, as Si₃N₄'s was at 100 K.", "numerical_tests": "In tests on three to fourteen oxide cells each, other k-points, a higher cutoff or HSE06 moved the value at 300 K by under 2%. Twice the atoms moved Al₂O₃'s by 2%, and SiO₂'s by −1 ± 8%. VASP's force constants, with our own sum, agreed within 3% in two cells.", "cautions": ["Some of these results are doubtful; see the notes after them."], "at_300_k_w_per_m_k": 0.688, "its_standard_error_over_the_cells": 0.009, "by_cell_at_300_k_w_per_m_k": {"1": 0.654, "2": 0.69, "3": 0.682, "4": 0.72, "5": 0.687, "6": 0.698}, "thermal_diffusivity_at_300_k_mm2_per_s": 0.3, "by_temperature_w_per_m_k": {"100 K": 0.347, "150 K": 0.472, "200 K": 0.567, "250 K": 0.637, "300 K": 0.688, "400 K": 0.756, "500 K": 0.795, "600 K": 0.82}, "notes_on_the_results": {"cautions": ["In cells 1 and 3, some interpolated modes away from Γ are imaginary, and are left out."]}}, "minimum_thermal_conductivity": {"method": "Cahill and Pohl's formula, for comparison, with the speeds of sound from Voigt's averages of VASP's r²SCAN+rVV10 elastic constants. For those a learned potential proposed how the ions follow a strain.", "known_error": "For about 75 oxides and nitrides, the value at 300 K was a median 1.0 times the measured one, and 0.7 to 1.6 for eight in ten. Such cells' Young's moduli average about a fifth under the measured ones, so the speeds are probably a tenth low.", "longitudinal_and_transverse_speeds_km_per_s": [4.78, 2.59], "at_300_k_w_per_m_k": 0.92, "at_high_temperature_w_per_m_k": 1.0}, "thermodynamics": {"method": "Our harmonic sums over the same r²SCAN+rVV10 modes of our DFT code, at constant volume.", "known_error": "They weren't checked against measurements. They leave out anharmonicity, expansion, the glass transition and the configurational entropy.", "heat_capacity_j_per_g_k": {"100 K": 0.131, "150 K": 0.196, "200 K": 0.248, "250 K": 0.288, "300 K": 0.32, "400 K": 0.362, "500 K": 0.389, "600 K": 0.405}, "vibrational_entropy_at_300_k_j_per_k_and_mole_of_atoms": 18.5, "zero_point_energy_mev_per_atom": 78.6}, "vibrations": {"method": "Our sums over the same harmonic r²SCAN+rVV10 modes and Allen–Feldman diffusivities of our DFT code, with the cells pooled. A participation ratio is 1 where all atoms share a mode's energy equally.", "known_error": "They weren't checked against measurements. In four cells of various glasses, VASP's wavenumbers agreed within about 5 cm⁻¹ (root mean square). So small a cell describes the lowest band poorly, and overstates a localised mode's participation ratio.", "columns": ["per cent of the modes", "their mean diffusivity in mm²/s", "per cent of the conductivity at 300 K", "their mean participation ratio at Γ", "per cent of the infrared intensity at Γ, by the Born charges of every cell"], "by_wavenumber_per_cm": {"0 to 100": [9.1, 0.524, 22.3, 0.21, 0.7], "100 to 200": [16.9, 0.34, 26.0, 0.29, 3.7], "200 to 300": [14.0, 0.249, 14.6, 0.36, 10.9], "300 to 400": [13.2, 0.253, 12.6, 0.35, 15.6], "400 to 500": [12.4, 0.257, 10.3, 0.32, 16.0], "500 to 600": [11.0, 0.24, 7.2, 0.29, 13.1], "600 to 700": [6.2, 0.265, 3.7, 0.21, 7.9], "700 to 800": [5.2, 0.187, 1.7, 0.15, 6.2], "800 to 900": [3.4, 0.097, 0.4, 0.09, 6.1], "900 to 1000": [4.4, 0.112, 0.5, 0.09, 8.7], "1000 to 1100": [3.2, 0.155, 0.4, 0.08, 8.0], "1100 to 1200": [0.8, 0.205, 0.1, 0.04, 2.7], "1200 to 1300": [0.1, 0.036, 0.0, 0.02, 0.4]}}, "dielectric_response": {"method": "Perturbation theory in r²SCAN+rVV10 by our DFT code, on a shifted 2×2×2 mesh, with the ions' part from the harmonic modes at Γ. One soft mode can dominate that part in a cell, so these are medians over every cell.", "known_error": "These weren't themselves checked against measurements. In 356 oxide cells both constants were a median 2% above those of a method in VASP, whose static constant erred by about 25% against measured oxides. That one was 1.6 to 1.8 times too high for five of nine films with much La or Zr, and only 0.4 to 0.6 of the four highest measured constants, those of Nb₂O₅, SrTa₂O₆, LaLuO₃ and a bismuth borate.", "electronic_dielectric_constant": 3.64, "static_dielectric_constant": 14.2, "mean_born_charges_e": {"Hf": 4.83, "O": -2.22, "Si": 3.54}}, "run_times": ["r²SCAN+rVV10 relaxation, perturbation theory with a field and Allen–Feldman sums in our DFT code, 6 runs (99 to 102 atoms): 695 to 905 s each on 16 vCPUs (AMD EPYC)."]}